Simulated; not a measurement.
{"step": "N2* → 2 N*", "face": "tetragonal MoSi₂(110)", "about": "Part of a network of reactions for the thermal atomic layer deposition of MoSi2 on itself. The slab was cut from the crystal at rev-vdW-DF2's lattice (a = 3.215, c = 7.867 Å), and is 6.8 Å thick, with its lowest 50% of atoms held and Mo and Si outermost. In rev-vdW-DF2 its surface energy is 8% above that of the lowest face that was tried, (112), at chemical potentials midway between those of the film's equilibria with its two neighbouring solids. In rev-vdW-DF2's tests of this slab with Cl, CO and an adatom, a finer k-mesh than the energies' moved an energy of adsorption by up to 0.005 eV (0.2%), a wider cell (where the site was the same) by 0.007 eV (0.3%), and more held layers by 0.04 eV (2.1%), where the percentages are of those energies' mean size. The film is taken to be this form of the crystal, though it may grow in another, or be amorphous.", "method": "Plane-wave PAW DFT in our DFT code. rev-vdW-DF2 made the structures and vibrations, from starts that learned potentials proposed, and r²SCAN+rVV10, optB88-vdW and RPBE are single points on those structures. optB88-vdW is close kin to rev-vdW-DF2, so their agreement shows little, and RPBE has no dispersion, so it binds large fragments too weakly. A star marks what is adsorbed. Each fragment is alone in its cell on a clean face, where a film that grows is crowded and rough. Energies are electronic, with no zero-point energy unless they say so. The slab is Mo28Si56, with its lowest 42 atoms held, in a cell of 1.25 nm² by 22.5 Å, with a dipole correction. Its k-mesh is 2×2 shifted for structures and 3×3 for energies, which are extrapolated from a Gaussian smearing of 0.2 eV. Each energy had a search for lower electronic states. rev-vdW-DF2's also tested for a magnet, and the other methods have spin only where it found one. Wavenumbers are with the slab held still, so by the reduced mass the stretch of a bond to one of its atoms is too low, by up to about half where that atom is much the lighter. Reactants and products are each at their lowest found, and apart, from runs that aren't among those timed here. Free molecules and solids were relaxed in rev-vdW-DF2 too, in cells and meshes of their own, and each method has one cutoff for them and the slab. Atoms count as bonded within 1.22 times the sum of their covalent radii plus 0.1 Å, and hollows of different stacking aren't told apart.", "search": "The learned potential PET-MAD began 18 scans and 40 guesses with the bonds half made, and refined the lowest, which it also tried at 24 other places. Another learned potential climbed from 32 copies of the lowest tops. DFT tried 2 of the lowest paths, and a lower one may exist. Moves between sites and conformers are taken to be faster than the step. One calculator jumped between all these structures, which is the likely cause of any warning on its trajectory's energy.", "known_errors": ["Against 15 barriers of small molecules on Ru, Rh, Ir and NiAl, derived from measurements (three are those of functionals that match molecular beams, one of them RPBE), the mean absolute error was 0.41 eV (46% of the mean size) in rev-vdW-DF2, 0.50 (55%) in r²SCAN+rVV10, 0.35 (39%) in optB88-vdW and 0.16 (18%) in RPBE. On average rev-vdW-DF2 put the 7 from the gas 0.56 eV (77%) too low, the 5 splittings on the surface 0.29 eV (31%) too low and the 3 recombinations 0.28 eV (22%) too high. In rev-vdW-DF2, 29 differences between them of over 0.2 eV (0.87 on average) were 58% off, and 86% had the right sign. So rev-vdW-DF2 missed our pass mark (0.2 eV and 25%, with differences under 50% off and 85% right in sign). RPBE met it. Trends between faces are barely tested. No measured case had a halogen, a precursor or a large ligand, or was on Mo or a silicide.", "A random 162 steps were searched again on PET-MAD alone, about three times as hard and from another seed. In rev-vdW-DF2 its top was over 0.1 eV lower (about 14% of a typical barrier) in 24, and that much higher in 11. Only 10 of the lower ones were converged saddles that lead to the products, and those were at most 0.5 eV lower.", "As a test of the program alone, VASP made r²SCAN+rVV10 single points on the same structures for 1099 steps of smaller fragments without spin. Its barriers differed from our DFT code's by a mean 0.004 eV (0.6% of their mean size), and by at most 0.03."], "outcome": "The top is a saddle that was converged on DFT's forces, with a negative curvature along its mode. DFT relaxations from its two sides gave the structures before and after it. Those could stop at 0.05 eV/Å, so either may be a shelf and no true minimum.", "top_above_the_reactants_eV": {"rev-vdW-DF2": 1.14, "r²SCAN+rVV10": 1.19, "optB88-vdW": 1.16, "RPBE": 1.54, "range": "0.40 eV, 32% of their mean size (0.05 eV without RPBE)"}, "top_above_the_free_molecule_eV": {"rev-vdW-DF2": 0.14, "r²SCAN+rVV10": 0.17, "optB88-vdW": 0.16, "RPBE": 0.98, "range": "0.84 eV, 232% of their mean size (0.03 eV without RPBE)", "signs": "agree"}, "reaction_energy_eV": {"rev-vdW-DF2": -1.72, "r²SCAN+rVV10": -2.17, "optB88-vdW": -1.77, "RPBE": -1.21, "range": "0.96 eV, 56% of their mean size (0.45 eV without RPBE)", "signs": "agree"}, "rates": {"about": "By transition-state theory, at kT/h over the highest in free energy of the top and the two sides, with no tunnelling, diffusion or count of equivalent paths. Where two fragments meet, a constant is per site, and is to be multiplied by both coverages. The adsorbate's atoms vibrate harmonically on a rigid slab, with imaginary modes and those under 50 cm⁻¹ raised to that, which understates the entropy of what is loosely bound.", "°C": [200, 300, 400], "forward": {"rev-vdW-DF2_zero_point_change_to_the_top_eV": -0.06, "rev-vdW-DF2_prefactor_over_the_top_at_300_°C_per_s": "4.5e+11", "log10_rate_constant_per_s": {"rev-vdW-DF2": [0.1, 2.1, 3.5], "r²SCAN+rVV10": [-0.4, 1.7, 3.2], "optB88-vdW": [0.0, 2.0, 3.4], "RPBE": [-4.1, -1.4, 0.5], "range": [4.2, 3.5, 3.0], "range_without_RPBE": [0.5, 0.4, 0.3]}}, "backward": {"rev-vdW-DF2_zero_point_change_to_the_top_eV": -0.03, "rev-vdW-DF2_prefactor_over_the_top_at_300_°C_per_s": "5.9e+12", "log10_rate_constant_per_s": {"rev-vdW-DF2": [-17.5, -12.2, -8.4], "r²SCAN+rVV10": [-22.6, -16.4, -12.1], "optB88-vdW": [-18.0, -12.6, -8.8], "RPBE": [-16.2, -11.1, -7.5], "range": [6.4, 5.3, 4.6], "range_without_RPBE": [5.1, 4.2, 3.7]}}, "from_the_gas": {"about": "Of an ideal gas that is trapped at every collision, and then either leaves or takes this step, on 15 sites a nm².", "collisions_per_site_and_s_at_10_Pa": [15000.0, 14000.0, 13000.0], "log10_chance_per_collision": {"rev-vdW-DF2": [-5.1, -4.8, -4.6], "r²SCAN+rVV10": [-5.5, -5.1, -4.9], "optB88-vdW": [-5.3, -5.0, -4.7], "RPBE": [-14.1, -12.2, -10.9], "range": [9.0, 7.4, 6.3], "range_without_RPBE": [0.4, 0.3, 0.3]}}}, "in_rev-vdW-DF2": {"apart": {"N2*": "N to 1 Mo", "N*": "N to 2 Mo and 2 Si"}, "along_the_path": {"before": {"eV_against_the_top_on_the_structures_mesh": -0.38, "parting_N1–N2_Å": 1.43, "bonded": "N to 1 Mo and 1 Si (×2)"}, "top": {"eV_against_the_top_on_the_structures_mesh": 0.0, "parting_N1–N2_Å": 1.88, "bonded": "N to 1 Mo and 1 Si (×2)"}, "after": {"eV_against_the_top_on_the_structures_mesh": -2.56, "parting_N1–N2_Å": 4.65, "bonded": "N to 2 Mo and 2 Si (×2)"}}, "at_the_top": {"bonds_to_the_slab_Å": {"N1–Si(s)": [1.76], "N1–Mo(s)": [2.0], "N2–Si(s)": [1.76], "N2–Mo(s)": [2.0]}, "bader_charge_e": -2.52, "bader_charges_e": {"N1": -1.26, "N2": -1.26}, "work_function_eV": {"clean": 4.45, "with_it": 4.82}, "d_band_centre_of_the_bonded_atoms_when_clean_eV": -0.11, "largest_move_of_a_slab_atom_Å": 0.23, "wavenumbers_cm-1": "503i 215 451 455 615 616", "structure_Å": "N1 0.00 0.00 1.23; N2 -0.71 1.74 1.23; Si(s) 1.10 0.69 0.04; Mo(s) -0.79 -1.34 -0.03; Si(s) -1.82 1.05 0.04; Mo(s) 0.07 3.08 -0.03"}}, "notes": ["No barrier was sought between the gas and its adsorbed state."], "run_times": ["a search for a fragment's poses with the learned potential PET-MAD (86 atoms): 193 s on 16 vCPUs (Intel Xeon).", "a search for a step's saddles with the learned potential PET-MAD (86 atoms): 749 s on 16 vCPUs (Intel Xeon).", "rev-vdW-DF2 search for a saddle and its ends in our DFT code, with the learned potential PET-MAD choosing the steps (86 atoms): 568 s on 16 vCPUs (Intel Xeon).", "rev-vdW-DF2 relaxation of a slab in our DFT code (84 atoms): 23 s on 16 vCPUs (AMD EPYC).", "rev-vdW-DF2 single point on a slab in our DFT code, with a search for lower electronic states, 3 runs (84 to 86 atoms): 35 to 324 s each on 16 vCPUs (AMD EPYC, Intel Xeon).", "r²SCAN+rVV10 single point on a slab in our DFT code, with a search for lower electronic states, 2 runs (84 to 86 atoms): 94 to 251 s each on 16 vCPUs (AMD EPYC, Intel Xeon).", "optB88-vdW single point on a slab in our DFT code, with a search for lower electronic states, 2 runs (84 to 86 atoms): 62 to 63 s each on 16 vCPUs (Intel Xeon).", "RPBE single point on a slab in our DFT code, with a search for lower electronic states, 2 runs (84 to 86 atoms): 25 to 101 s each on 16 vCPUs (AMD EPYC, Intel Xeon).", "searches for saddles and their ends with a learned potential, and not DFT (86 atoms): 14 s on one shared H100.", "rev-vdW-DF2 force constants of an adsorbate by finite differences in our DFT code (86 atoms): 687 s on 16 vCPUs (Intel Xeon)."]}